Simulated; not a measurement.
{"formula": "C6H4KN3O3S", "space_group": "P2_12_12_1", "property": "relaxed structure and formation energy", "method": {"name": "r²SCAN+rVV10", "program": "dft", "known_error": "On molecular and organic crystals with hydrogen in our tests, none with a Hubbard U, it put 14 formation energies 0.1 eV per atom below their measured enthalpies, and made volumes 5% too small, on average. Its competing phases and elements may have used any of our builds. Put on one zero, their energies agreed within 0.13 meV per atom in nine of ten, but about one magnetic run in fifty ended in another state."}, "notes": ["The hull is built from a list of measured and predicted phases of these elements, in the same method. Most of those were relaxed by a learned potential and then loosely by DFT, which in a few left the potential's cell as it was.", "The formation energy leaves out zero-point energy, which matters with so much hydrogen.", "An organic compound can lie far above the hull and still keep, since its bonds change only over high barriers.", "The groups are judged by their atoms' distances, and leave out bonds to metals.", "A label such as C1 counts that element's sites, in the structure's order.", "The formation energy is relative to bcc K, graphite, O₂ molecules, N₂ molecules, H₂ molecules and orthorhombic S₈.", "Our list of phases has no other structure of this formula, so none was compared.", "The gap in r²SCAN+rVV10 is typically 20 to 30% too narrow, by our tests."], "structure": {"cell": {"a": 5.38, "b": 7.858, "c": 19.03}, "sites": [["K", "4a", 0.0093, 0.1745, 0.2321], ["C", "4a", 0.0596, 0.5358, 0.4512], ["C", "4a", 0.0687, 0.0471, 0.9275], ["C", "4a", 0.1023, 0.5866, 0.52], ["C", "4a", 0.1565, 0.9455, 0.0648], ["C", "4a", 0.171, 0.0924, 0.5124], ["C", "4a", 0.2146, 0.0412, 0.4437], ["O", "4a", 0.0187, 0.795, 0.6597], ["O", "4a", 0.2173, 0.053, 0.7981], ["O", "4a", 0.2291, 0.5256, 0.6791], ["N", "4a", 0.0953, 0.6789, 0.8274], ["N", "4a", 0.094, 0.1436, 0.6518], ["N", "4a", 0.1913, 0.8947, 0.1357], ["H", "4a", 0.0034, 0.1627, 0.5249], ["H", "4a", 0.0805, 0.0687, 0.4028], ["H", "4a", 0.1933, 0.5668, 0.4105], ["H", "4a", 0.2691, 0.6577, 0.5326], ["S", "4a", 0.0047, 0.1092, 0.8397]], "relaxed_in": "r²SCAN+rVV10", "before_relaxation": {"source": "a measured one from the Crystallography Open Database", "space_group": "P2_12_12_1", "cell": {"a": 5.422, "b": 7.994, "c": 19.267}, "sites": [["K", "4a", 0.0102, 0.1798, 0.2351], ["C", "4a", 0.0598, 0.541, 0.4537], ["C", "4a", 0.068, 0.0448, 0.9265], ["C", "4a", 0.1009, 0.5873, 0.522], ["C", "4a", 0.1523, 0.9515, 0.0629], ["C", "4a", 0.1787, 0.0909, 0.5118], ["C", "4a", 0.2204, 0.0433, 0.4433], ["O", "4a", 0.0157, 0.7848, 0.6605], ["O", "4a", 0.2181, 0.0487, 0.7989], ["O", "4a", 0.2217, 0.5217, 0.6799], ["N", "4a", 0.0882, 0.6672, 0.8305], ["N", "4a", 0.1, 0.1318, 0.65], ["N", "4a", 0.1834, 0.9058, 0.1344], ["H", "4a", 0.047, 0.153, 0.5228], ["H", "4a", 0.095, 0.065, 0.4069], ["H", "4a", 0.165, 0.574, 0.4203], ["H", "4a", 0.23, 0.65, 0.5348], ["S", "4a", 0.007, 0.1039, 0.8393]]}}, "values": {"formation_energy_eV_per_atom": -0.361, "energy_above_hull_meV_per_atom": 306, "cohesive_energy_eV_per_atom": 4.95, "band_gap_eV": 3.54, "gap_is_direct": false, "least_direct_gap_eV": 3.64, "density_g_per_cm3": 1.96, "volume_Å3_per_atom": 11.17, "magnetic_order": "none", "covalent_groups_of_non_metals_per_formula_unit": {"C6H4N3O3S": 1}, "dimensions_of_bonding": 3, "is_polar": false, "nearest_neighbours_Å": {"C–H": 1.08, "N–N": 1.13, "C–C": 1.39, "O–S": 1.46, "K–O": 2.63}, "neighbours": {"K": "6 O at 2.63 to 3.17 Å and 3 N (1 at 3.02, 1 at 3.03 and 1 at 3.24 Å) [1 more N at 3.45 Å]", "C1, C3, C5 and C6": "1 H at 1.08 to 1.09 Å and 2 C at 1.39 to 1.40 Å (C–C–C 119 to 120°)", "C2": "2 C at 1.39 Å (120° apart) and 1 S at 1.77 Å", "C4": "2 C at 1.39 and 1.40 Å and 1 N at 1.42 Å", "O1 and O3": "1 S at 1.46 Å and 2 K at 2.76 to 3.17 Å", "O2": "1 S at 1.46 Å and 2 K at 2.63 and 2.72 Å", "N1": "1 N at 1.13 Å and 1 K at 3.02 Å", "N2": "2 N at 1.13 and 1.23 Å (174° apart)", "N3": "1 N at 1.23 Å, 1 C at 1.42 Å (N–N–C 115°) and 2 K at 3.03 and 3.24 Å", "H1, H2, H3 and H4": "1 C at 1.08 to 1.09 Å", "S": "3 O at 1.46 Å and 1 C at 1.77 Å"}, "shortest_distances_of_other_pairs_Å": {"K–S": 3.44, "K–K": 3.99}, "lowest_mixture_of_other_formulas": [{"formula": "NH4CH2O2N", "space_group": "Ibam", "share_of_atoms": 0.306, "formation_energy_eV_per_atom": -0.731, "structure_is_from": "the Materials Project"}, {"formula": "C", "share_of_atoms": 0.3}, {"formula": "K2SO4", "space_group": "Pnma", "share_of_atoms": 0.194, "formation_energy_eV_per_atom": -2.098, "structure_is_from": "the Materials Project"}, {"formula": "N2", "space_group": "P4_2/mnm", "share_of_atoms": 0.089, "formation_energy_eV_per_atom": -0.047, "structure_is_from": "the Materials Project"}, {"formula": "(NH4)2S5", "space_group": "P2_1/c", "share_of_atoms": 0.083, "formation_energy_eV_per_atom": -0.3, "structure_is_from": "the Materials Project"}, {"formula": "C3H6N6", "space_group": "P2_1/c", "share_of_atoms": 0.028, "formation_energy_eV_per_atom": -0.23}], "energy_above_that_mixture_meV_per_atom": 306}, "measured": ["Measured at 193 K: a = 5.422 Å, b = 7.994 Å and c = 19.267 Å (Biesemeier et al., Acta Crystallographica E, 2014; COD 2239771). The relaxed volume is 3.7% smaller. In the measured cell, the relaxed fractional coordinates put every atom but H within 0.12 Å of its measured place, and every H within 0.26 Å. A measured place of H is often rough, above all where it was found with X-rays, which hardly see H and put it too near the atom that it is bonded to.", "Measured: volume 11.60 Å³/atom (193 K, diffraction)."], "notes_on_the_results": {"notes": ["DFT reaches this structure both by itself and after a learned potential has taken the relaxation's first steps. No distortion of lower symmetry was looked for, except any that an order of spins or orbitals brings, so the crystal may be unstable against one.", "No moments survive from a start with parallel spins.", "The band gap is indirect, from Γ to the zone-boundary point k = (0.5, 0.5, 0). The least direct gap lies at the zone-boundary point k = (0.5, 0.5, 0). Here k is in the reciprocal axes of the conventional cell."]}, "run_times": {"relaxation_and_ground_state": ["The learned potential PET-MAD, first guess at the structure, which DFT may not use (72 atoms): 31 s on 4 vCPUs (AMD EPYC).", "r²SCAN+rVV10 single point, 3 runs (72 atoms): from 24 s (12 k-points, spin-polarised) to 27 s (48 k-points) on 16 vCPUs (AMD EPYC), summing to 75 s.", "r²SCAN+rVV10 relaxation, 2 runs (72 atoms, 9 steps): 28 s (8 k-points) and 42 s (12 k-points) on 16 vCPUs (AMD EPYC).", "r²SCAN+rVV10 single point with band energies, 3 runs (72 atoms, 12 k-points): from 23 s (bands at 10 k-points) to 29 s (bands at 19 k-points) on 16 vCPUs (AMD EPYC), summing to 78 s.", "Together these used 62 vCPU-minutes."]}}